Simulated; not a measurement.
{"formula": "BaAl(BO3)F2", "space_group": "P-62c", "property": "point defect", "of": {"defect": "O vacancy"}, "method": {"name": "DD-RSH-CAM supercell at one k-point, with the atoms held where r²SCAN left them after a search in PBEsol, and corrected for its size", "program": "VASP 6.6.1, with our DFT code for the band gap and the permittivities, and pydefect 0.10.1 for the correction", "known_error": "Seven anion vacancies' levels were 0.2 eV from measured ones on average."}, "notes": ["Charges from +2 to −4 were calculated, in a supercell of 64 atoms whose images lie 9.8 Å apart. There, at one mean-value k-point, away from Γ, VASP relaxed 16 defect structures with PBEsol, and then, with r²SCAN, the best at each charge that the defect held. A relaxation stops, often at its first step in the second functional, once it is predicted to gain under 4 meV more in the first or 8 meV in the second, and that gain is counted. One that runs out of steps may have up to 50 meV left. The size correction (after Kumagai and Oba) uses a static permittivity of 8.7 to 9.3 by axis.", "The remaining notes are on the crystal's structure and ground state.", "The gap in r²SCAN is typically 20 to 30% too narrow, by our tests."], "caution": "Some of these results are doubtful; see the notes after them.", "values": {"stable_charges": null, "transition_levels": null}, "structure": {"cell": {"a": 4.887, "c": 9.373}, "sites": [["Ba", "2a", 0, 0, 0], ["Al", "2c", "1/3", "2/3", 0.25], ["B", "2d", "2/3", "1/3", 0.25], ["O", "6h", 0.3829, 0.0555, 0.25], ["F", "4f", "1/3", "2/3", 0.0538]], "relaxed_in": "r²SCAN", "starting_structure": "a measured one from the Crystallography Open Database"}, "ground_state": {"method": "r²SCAN", "program": "our DFT code", "energy_above_hull_meV_per_atom": 0, "magnetic_order": "none"}, "notes_on_the_results": {"notes": ["VASP then ran DD-RSH-CAM on seven of the defect's structures and on the perfect cell, with the atoms held. Those are the states that were stable in r²SCAN or might become so, and the hybrid hasn't tested any other charge. The valence-band top is the perfect cell's highest level, moved by r²SCAN's step from its k-point to the true top, and the gap of 10.9 eV is DD-RSH-CAM's by our DFT code. DD-RSH-CAM's share of exact exchange falls from 100% at short range to 38% at long range, which is the inverse of the crystal's electronic permittivity, and is half way between at 0.3 Å.", "Its levels in DD-RSH-CAM aren't settled, since not every run finished soundly.", "Counting from the valence-band top, the study from r²SCAN's energies, in HSE06's gap of 8.3 eV, has (+2/0) at 3.91 eV; (0/−1) at 7.50 eV; (−1/−3) at 7.89 eV; (−3/−4) at 7.90 eV. That puts (+2/0) 4.40 eV, (0/−1) 0.80 eV, (−1/−3) 0.41 eV and (−3/−4) 0.40 eV below HSE06's conduction-band bottom. Not all of that study's levels are settled.", "These further numbers aren't settled. By DD-RSH-CAM's own states, at +2, +1, −1, −2, −3 and −4, (+2/+1) lies 4.60 eV below the conduction-band bottom, (+1/−1) lies 3.42 eV below the conduction-band bottom, (−1/−2) lies 1.47 eV below the conduction-band bottom, (−2/−3) lies 1.25 eV below the conduction-band bottom and (−3/−4) lies 1.20 eV below the conduction-band bottom.", "The remaining notes are on the crystal's structure and ground state.", "The crystal's relaxation began in space group P-6 with 16 atoms in the primitive cell, and ended within 0.03 Å of the higher symmetry of space group P-62c."]}, "run_times": {"this_property": ["Our DFT code, r²SCAN DFPT permittivity and Born charges with their ground state (16 atoms, 75 k-points, further k-points of its own for the field's response): 13 s on 16 vCPUs (AMD EPYC).", "Our DFT code, RPA@r²SCAN dielectric matrix at one q-point with its ground state (16 atoms, 4 k-points, 809 empty bands, 150 eV screening cutoff): 9 s on 16 vCPUs (AMD EPYC).", "Our DFT code, DD-RSH-CAM single point (16 atoms, 32 k-points): 23 s on 16 vCPUs (AMD EPYC).", "Our DFT code, DD-RSH-CAM's screened stand-in single point with band energies (16 atoms, 32 k-points, bands at 2 k-points): 34 s on 16 vCPUs (AMD EPYC).", "Our DFT code, r²SCAN single point (16 atoms, 75 k-points): 14 s on 4 vCPUs (AMD EPYC).", "Our DFT code, HSE06 single point with band energies (16 atoms, 32 k-points, bands at 2 k-points): 30 s on 16 vCPUs (AMD EPYC).", "Our DFT code, r²SCAN single point with band energies (16 atoms, 108 k-points, bands at 4 k-points): 13 s on 4 vCPUs (AMD EPYC).", "Our DFT code, r²SCAN DFPT Γ-point phonons, permittivity and Born charges with their ground state (16 atoms, 75 k-points, further k-points of its own for the field's response): 26 s on 16 vCPUs (AMD EPYC).", "pydefect, finite-size charge corrections, 25 runs: 2 to 4 s each on 4 vCPUs, summing to 58 s.", "Its runs, timed or not, include those on the perfect crystal, and the semilocal search for the defect's structures."]}}